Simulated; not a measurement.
{"formula": "RbBa2Nb3O10", "space_group": "P4/mmm", "property": "band gap", "method": {"name": "HSE06, without phonons or spin–orbit coupling, but for the values that name the coupling", "program": "dft", "known_error": "In our tests on 25 oxides of early transition metals to which it gave 2 to 4 eV, HSE06 missed the measured gap, mostly an edge of absorption, by 0.4 eV on average, and was usually too wide."}, "values": {"band_gap_eV": 2.8, "gap_type": "indirect", "valence_top_at": "A", "conduction_bottom_at": "Z", "least_direct_gap_eV": 3.22, "least_direct_gap_at": "Z", "band_gap_with_spin_orbit_eV": 2.8}, "structure": {"cell": {"a": 3.965, "c": 15.635}, "sites": [["Rb", "1a", 0, 0, 0], ["Ba", "2g", 0, 0, 0.3548], ["Nb", "1d", 0.5, 0.5, 0.5], ["Nb", "2h", 0.5, 0.5, 0.2058], ["O", "2e", 0, 0.5, 0.5], ["O", "2h", 0.5, 0.5, 0.0937], ["O", "2h", 0.5, 0.5, 0.3742], ["O", "4i", 0, 0.5, 0.2313]], "relaxed_in": "r²SCAN", "starting_structure": "a calculated one, made by putting other elements into a structure from the Materials Project or the Crystallography Open Database and relaxing it with the learned potential PET-OMat"}, "ground_state": {"method": "r²SCAN", "program": "dft", "energy_above_hull_meV_per_atom": 0, "band_gap_eV": 1.92, "magnetic_order": "none"}, "notes_on_the_results": {"notes": ["Spin–orbit coupling doesn't change the gap in r²SCAN on this structure, and so is taken not to change HSE06's."]}, "run_times": {"this_property": ["HSE06 single point with band energies (16 atoms, 36 k-points, bands at 4 k-points): 18 s on 16 vCPUs (Intel Xeon).", "r²SCAN+SOC single point with band energies (16 atoms, 32 k-points, with a search for the band edges over many further k-points): 11 s on 16 vCPUs (Intel Xeon).", "Together these used 7.7 vCPU-minutes.", "Of these, the runs added for a study of the band edges with spin–orbit coupling (methods run: r²SCAN+SOC) used 2.9 vCPU-minutes.", "A calculation may also rest on runs that weren't added for it."]}}